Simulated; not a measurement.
{"material": "amorphous Ge₃₂Sb₂₀Se₂₈S₂₀", "family": "selector and phase-change alloys", "design": {"base": "Ge", "second": "Sb", "second_percent": 20, "third": "Se", "third_percent": 28, "fourth": "S", "fourth_percent": 20}, "nominal_atomic_percent": {"Ge": 32.0, "S": 20.0, "Sb": 20.0, "Se": 28.0}, "method": "One cell of this glass, which learned potentials quenched from the melt and DFT then relaxed. One cell's values scatter about the glass's. The melts were cooled under a load, which was chosen to bring six trial glasses near their measured densities. So fast a quench leaves more disorder than a real glass has, and the composition may really crystallise or unmix. VASP then calculated the cells in r²SCAN+rVV10 at one k-point, without spin. A cell counts as relaxed if no force is over 0.15 eV/Å. A learned potential proposes how the ions follow a strain or a field, and directions in which it slides are pinned. That can leave one cell's modulus a fifth too high. The moduli are Voigt's averages, an upper bound. Neighbours are counted within 0.4 Å of the sum of their covalent radii but not across four-membered rings, and their means are over the atoms. The mean bond length averages each kind of bond's median. The formation energy is from the elements' crystals and molecules, whose runs had their own cutoff and k-meshes, with no correction. The electrons' responses are plain r²SCAN's. The spectrum is of independent electrons on a finer mesh, with the empty bands raised by HSE06's shift. Tauc's line is fitted where α is 100,000 to 400,000 per cm. The index is at 1550 nm, from that spectrum alone. The index leaves out the defects' absorption, below the Tauc gap or under 0.25 eV in r²SCAN. A nearly gapless cell's index can be a fifth from the others'.", "check_against_measurements": {"summary": "Against measurements on chalcogenide films and glasses, this method's mean error, and its root-mean-square error in a change, were: density 3% low and 4% (32 cases, and 1 with no value); Young's modulus 14% low and 20% (32 cases); index 7% high and 11% (18 cases); dielectric constant κ 4% high and 24% (8 cases, and 2 with no value); Tauc gap 22% low and 29% (27 cases). Over amorphous materials of all sorts, they were 1% high and 2% for 50 bond lengths, and 1% high and 13% for 53 coordination numbers. Between like materials the Tauc gap did no better than predicting no change. There were too few cases to judge dielectric constant κ. No formation energy or thermal conductivity was compared.", "properties": {"density": {"bar": "met", "least_change_taken_as_resolved": "10%"}, "Young's modulus": {"bar": "missed, with an error in a change of 20%, against a bar of 13% and 44% for predicting no change", "least_change_taken_as_resolved": "22%"}, "refractive index": {"bar": "missed, with an error in a change of 11%, against a bar of 3.5% and 22% for predicting no change", "least_change_taken_as_resolved": "13%"}, "mean bond length": {"bar": "missed, with an error in a change of 2.7% among films, against a bar of 2% and 22% for predicting no change", "least_change_taken_as_resolved": "4%"}, "mean coordination number": {"bar": "missed, with an error in a change of 13% (15% among films), against a bar of 10% and 69% for predicting no change", "least_change_taken_as_resolved": "17%"}}, "failed": {"Tauc gap, between like materials": "an error in a change of 29%, against a bar of 9% and 24% for predicting no change"}}, "atoms_in_the_cell": {"Ge": 32, "S": 20, "Sb": 20, "Se": 28}, "density_g_per_cm3": 4.656, "youngs_modulus_gpa": 26.513, "mean_coordination": 2.86, "mean_bond_length_angstrom": 2.518, "formation_energy_ev_per_atom": -0.125, "static_dielectric_constant": 24.047, "refractive_index": 3.618, "tauc_gap_ev": 0.766, "bulk_modulus_gpa": 23.007, "shear_modulus_gpa": 10.136, "electronic_dielectric_constant": 11.906, "hse06_gap_between_levels_at_gamma_ev": 1.096, "failures": [], "structure_from_the_learned_potential": {"cubic_cell_side_angstrom": 13.9, "positions_angstrom": {"Ge": [[6.043, 11.56, 0.398], [12.162, 4.443, 9.326], [9.973, 2.823, 1.649], [10.412, 9.357, 11.135], [11.247, 3.402, 7.292], [9.015, 3.139, 4.822], [2.213, 1.485, 3.422], [9.931, 6.645, 9.463], [12.731, 3.86, 4.097], [12.658, 11.751, 12.783], [6.868, 10.658, 4.143], [7.944, 2.334, 10.996], [7.94, 10.324, 8.043], [1.808, 13.478, 8.233], [13.764, 6.316, 9.285], [2.695, 8.338, 10.19], [5.718, 9.318, 8.634], [6.647, 1.398, 0.359], [6.827, 8.518, 5.402], [12.19, 6.105, 13.163], [13.601, 12.755, 9.284], [0.128, 1.982, 0.749], [11.455, 6.345, 3.401], [8.785, 10.622, 2.618], [11.08, 9.596, 5.348], [5.059, 11.749, 2.714], [5.172, 6.669, 3.035], [9.443, 13.388, 4.755], [0.269, 8.025, 4.691], [12.355, 9.731, 2.179], [6.813, 2.593, 8.182], [13.678, 2.608, 9.934]], "S": [[13.299, 7.458, 2.407], [5.417, 13.788, 3.636], [3.191, 7.001, 4.028], [8.208, 3.832, 2.896], [13.828, 1.968, 3.203], [4.876, 8.983, 6.53], [9.751, 4.721, 6.194], [8.68, 0.721, 1.217], [12.308, 0.726, 9.71], [10.234, 5.586, 0.596], [13.237, 3.399, 6.283], [8.275, 3.847, 9.35], [9.924, 1.716, 11.725], [8.193, 10.825, 0.447], [6.817, 0.891, 9.691], [5.816, 8.598, 2.14], [8.672, 7.941, 10.964], [3.08, 3.355, 4.472], [4.932, 10.247, 12.854], [1.478, 2.784, 8.483]], "Sb": [[3.068, 1.86, 0.617], [10.259, 0.954, 8.075], [2.788, 10.677, 3.597], [3.137, 2.558, 10.291], [11.872, 11.043, 7.861], [1.209, 12.676, 2.251], [1.814, 7.439, 7.822], [9.712, 11.609, 9.695], [4.37, 5.969, 7.051], [8.986, 7.638, 0.384], [2.296, 5.022, 0.667], [1.702, 5.097, 3.482], [9.7, 13.556, 13.067], [0.844, 8.304, 12.089], [3.792, 12.363, 5.752], [6.12, 6.745, 9.24], [5.192, 7.825, 13.607], [3.882, 10.727, 9.992], [2.43, 7.934, 0.572], [5.285, 2.214, 2.523]], "Se": [[0.704, 12.074, 11.31], [12.015, 7.333, 5.806], [13.379, 10.426, 4.489], [3.004, 13.154, 0.477], [11.008, 9.149, 13.462], [12.158, 0.082, 13.857], [5.155, 5.071, 1.317], [10.815, 4.959, 11.217], [10.572, 12.095, 2.963], [0.296, 10.742, 0.632], [0.726, 5.758, 11.431], [9.605, 8.355, 2.953], [8.668, 8.304, 6.951], [0.993, 2.017, 11.841], [11.503, 13.322, 6.323], [2.35, 11.1, 7.776], [13.396, 4.37, 0.736], [4.618, 3.322, 7.769], [6.143, 13.464, 12.802], [1.84, 0.164, 5.906], [7.745, 1.576, 6.171], [6.834, 6.261, 4.683], [12.042, 8.234, 9.556], [6.723, 3.28, 12.753], [4.233, 6.683, 11.033], [7.673, 11.913, 6.121], [3.696, 0.125, 9.552], [10.867, 1.919, 3.974]]}}, "structure_relaxed_by_dft": {"cubic_cell_side_angstrom": 13.95, "positions_angstrom": {"Ge": [[6.155, 11.526, 0.339], [12.084, 4.335, 9.261], [10.166, 3.328, 1.693], [10.986, 9.521, 11.38], [11.224, 3.254, 7.163], [8.94, 3.352, 4.833], [2.385, 1.453, 4.016], [10.057, 6.915, 9.519], [12.794, 3.908, 4.253], [12.713, 11.655, 12.72], [6.836, 10.736, 3.972], [7.868, 2.22, 10.622], [7.852, 10.661, 7.866], [2.008, 0.433, 8.853], [13.846, 6.088, 9.355], [2.696, 8.339, 10.226], [5.708, 9.479, 8.533], [6.757, 1.44, 0.1], [6.781, 8.639, 5.298], [12.012, 5.834, 13.222], [0.166, 12.526, 8.992], [0.015, 1.874, 1.243], [11.617, 6.318, 3.473], [8.841, 10.497, 2.554], [10.674, 9.474, 5.428], [5.01, 11.923, 2.563], [5.165, 6.73, 2.972], [9.622, 13.503, 4.716], [0.28, 8.117, 4.896], [12.424, 9.835, 2.549], [6.7, 2.685, 7.955], [13.46, 2.429, 10.034]], "S": [[13.49, 7.519, 2.638], [5.736, 13.925, 3.354], [3.202, 7.062, 4.029], [8.276, 4.069, 2.845], [0.11, 1.936, 3.693], [4.846, 9.023, 6.453], [9.721, 4.868, 6.219], [8.881, 1.105, 0.827], [12.442, 0.351, 9.724], [9.74, 5.267, 0.138], [13.3, 3.942, 6.433], [8.288, 3.819, 9.089], [9.866, 1.545, 11.281], [8.3, 10.709, 0.338], [6.915, 0.78, 9.173], [5.727, 8.685, 2.073], [8.974, 8.335, 11.06], [3.338, 3.508, 4.493], [4.95, 10.304, 12.831], [1.349, 2.616, 8.776]], "Sb": [[2.919, 1.789, 0.683], [10.363, 0.397, 8.321], [2.683, 10.838, 3.689], [2.95, 2.614, 11.686], [11.878, 10.739, 7.596], [1.146, 12.762, 2.189], [1.874, 7.25, 7.901], [9.795, 11.602, 9.456], [4.425, 5.796, 7.223], [8.961, 7.635, 0.171], [2.285, 5.081, 0.711], [1.758, 5.133, 3.557], [9.69, 13.587, 12.916], [0.83, 8.316, 12.143], [3.813, 12.1, 6.088], [6.223, 6.908, 9.25], [5.293, 7.892, 13.543], [3.726, 10.786, 9.823], [2.53, 7.979, 0.502], [5.396, 2.209, 2.249]], "Se": [[0.786, 11.868, 11.319], [11.953, 7.363, 5.817], [13.772, 10.584, 4.658], [2.993, 13.154, 0.417], [11.369, 8.615, 13.685], [12.112, 13.922, 13.66], [5.083, 5.166, 1.175], [10.716, 4.984, 11.114], [10.55, 12.122, 2.835], [0.171, 10.774, 0.741], [0.623, 5.74, 11.621], [9.524, 8.168, 2.775], [8.655, 8.562, 6.885], [0.459, 1.967, 12.162], [11.626, 13.145, 6.289], [2.155, 10.821, 7.688], [13.409, 4.268, 0.988], [4.548, 3.49, 8.511], [6.207, 13.43, 12.793], [2.912, 0.569, 6.473], [7.057, 2.122, 5.685], [6.822, 6.353, 4.647], [12.392, 8.152, 9.568], [6.535, 3.134, 12.347], [4.341, 6.755, 11.04], [7.575, 12.129, 5.897], [3.697, 0.4, 10.597], [10.865, 2.061, 4.223]]}}, "run_times": ["melt and quench on a learned NEP in LAMMPS, and an anneal on PET-MAD-S 1.6, 6 runs (100 atoms): 1,047 to 1,311 s each on 4 vCPUs (AMD EPYC).", "r²SCAN+rVV10 relaxation in VASP, 6 runs (100 atoms): 642 to 1,486 s each on 16 vCPUs (AMD EPYC, Intel Xeon).", "r²SCAN response to a field in VASP, 4 runs (100 atoms): 1,321 to 2,699 s each on 16 vCPUs (AMD EPYC, Intel Xeon).", "r²SCAN+rVV10 force constants in VASP, 4 runs (100 atoms): 485 to 1,225 s each on 16 vCPUs (AMD EPYC, Intel Xeon).", "r²SCAN+rVV10 elastic constants in VASP, 6 runs (100 atoms): 871 to 1,074 s each on 16 vCPUs (AMD EPYC).", "HSE06 levels in VASP, 4 runs (100 atoms): 182 to 209 s each on 16 vCPUs (AMD EPYC, Intel Xeon).", "r²SCAN optical spectrum in VASP, 4 runs (100 atoms): 527 to 717 s each on 16 vCPUs (AMD EPYC, Intel Xeon)."]}